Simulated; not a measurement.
{"formula": "Hf3Ni2Si3", "space_group": "Cmcm", "property": "orbital make-up of the electronic states", "method": {"name": "r²SCAN, with Löwdin's projections of the states", "program": "our DFT code", "known_error": "In our tests on 61 crystals, our DFT code and VASP agreed within 0.05 eV on a centre and 1 point on a share nine times in ten, but another choice of orbitals often changes a share by 10 to 60% of itself, and typically moves a centre by 0.1 eV, or by 0.3 for an early metal's d and 0.7 for a metal's p."}, "notes": ["Our DFT code projects the states on free atoms' orbitals, made orthogonal by Löwdin's method, and our own script averages over energy, so counts and shares are approximate.", "A shell's centre is the mean energy of the middle 80% of its filled states, over all its element's atoms, and its marks are the means around their 10% and 90% points. Its count includes its share of the bonds, so a formally empty shell has one too.", "Energies are from the Fermi level, and states are counted down to −12 eV, or −17 for Hf 5d and Si 3p. A shell may have gaps between its marks, so its centre is a mean and needn't be a level. Weight in a distant band can pull a mark far out, and the centre too.", "Densities of states are of both spins, and are converged to about 5%, except beside narrow peaks and in dips. Those at the Fermi level are averaged over about 0.1 eV, so beside a steep edge they take in its tail.", "The rest of the states lies in shells that aren't named, such as most elements' outer s, or in no orbital, as between the atoms. Most metals' empty p shells aren't projected on, so their neighbours' counts and shares take in part of that weight.", "These states are calculated without spin–orbit coupling, which would split Hf 5d."], "values": {"filled_shells": {"Hf 5d": {"electrons_per_atom": 3.2, "centre_eV": -2.54, "lower_mark_eV": -7.1, "upper_mark_eV": -0.4}, "Ni 3d": {"electrons_per_atom": 8.9, "centre_eV": -2.55, "lower_mark_eV": -4.0, "upper_mark_eV": -1.0}, "Si 3p": {"electrons_per_atom": 3.1, "centre_eV": -3.77, "lower_mark_eV": -6.8, "upper_mark_eV": -1.2}}, "states_at_the_fermi_level_per_eV_per_atom": 0.4, "mean_states_per_eV_per_atom_in_ranges_from_the_fermi_level": {"−1.5 to 0 eV": 0.64, "−0.3 to 0 eV": 0.5, "0 to 0.3 eV": 0.36, "0 to 1.5 eV": 0.36}, "shares_at_the_fermi_level_percent": {"Hf 5d": 54, "Ni 3d": 25, "Si 3p": 14, "the rest": 7}, "states_at_the_fermi_level_per_eV_per_atom_of_its_element": {"Hf 5d": 0.58, "Ni 3d": 0.4, "Si 3p": 0.15}}, "structure": {"cell": {"a": 3.825, "b": 9.801, "c": 12.854}, "sites": [["Hf", "4c", 0, 0.1336, 0.25], ["Hf", "8f", 0, 0.4264, 0.1177], ["Ni", "8f", 0, 0.2814, 0.5881], ["Si", "4c", 0, 0.8385, 0.25], ["Si", "8f", 0, 0.1118, 0.0407]], "relaxed_in": "r²SCAN", "starting_structure": "a measured one from the Crystallography Open Database"}, "ground_state": {"method": "r²SCAN", "program": "our DFT code", "energy_above_hull_meV_per_atom": 0, "magnetic_order": "none"}, "notes_on_the_results": {"notes": ["Within 1.5 eV of the Fermi level the density of states, per eV and atom and averaged over about 0.1 eV, is highest (0.90) at −0.55 eV. Within 1.5 eV of the Fermi level it is lowest (0.22) at +1.30 eV."]}, "run_times": {"this_property": ["Our DFT code, r²SCAN single point with density of states (16 atoms, 300 k-points, 1,620-point k-mesh for the density of states): 40 s on 16 vCPUs (AMD EPYC)."]}}